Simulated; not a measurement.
{"material": "amorphous Ca₆₈Zr₂₀B₇P₅", "nominal_atomic_percent": {"B": 7.0, "Ca": 68.0, "P": 5.0, "Zr": 20.0}, "how_its_cells_were_made": "The learned potential PET-MAD-S 1.6 cooled 6 melts of about 100 atoms (starting temperature 3700 to 4300 K) at 100 to 120 K/ps, with its pressure corrected to DFT's, to 45% of their starting temperature, and then to 300 K in a few ps. VASP, in r²SCAN at one k-point, without spin, then relaxed each glass's atoms and volume at 0 K. So fast a quench leaves more disorder than a real glass has, and the composition may really crystallise or unmix.", "caution": "Some of these results are doubtful; see the notes after them.", "cell": "Number 6 of 6. One cell's values scatter about the glass's.", "atoms_in_the_cell": {"B": 7, "Ca": 68, "P": 5, "Zr": 20}, "structure": {"method": "A learned potential's quench, relaxed in r²SCAN by VASP.", "cubic_cell_side_angstrom": 15.198, "positions_angstrom": {"B": [[14.77, 5.57, 5.32], [14.34, 3.01, 3.59], [11.63, 2.22, 6.33], [2.65, 3.75, 10.52], [0.81, 3.48, 3.25], [12.35, 5.09, 8.0], [1.83, 4.54, 7.26]], "Ca": [[9.61, 7.42, 0.76], [1.88, 10.04, 0.39], [0.38, 14.86, 6.96], [6.77, 1.57, 2.91], [12.23, 13.07, 3.66], [4.65, 11.11, 2.94], [4.39, 7.89, 9.34], [11.1, 8.31, 12.82], [10.85, 1.93, 10.36], [14.67, 8.7, 12.92], [4.32, 8.25, 6.0], [11.7, 11.23, 0.07], [4.9, 14.83, 8.16], [9.16, 14.49, 4.63], [3.23, 3.45, 2.29], [5.61, 14.46, 11.91], [1.62, 10.14, 10.17], [8.57, 13.86, 9.42], [6.03, 13.76, 0.6], [13.64, 8.56, 1.57], [2.3, 13.67, 10.55], [8.22, 11.76, 13.27], [1.38, 6.24, 10.56], [0.74, 12.55, 2.82], [7.68, 1.91, 6.73], [14.16, 11.06, 6.07], [10.33, 6.34, 9.69], [3.61, 8.04, 13.06], [7.52, 7.9, 3.8], [4.07, 7.22, 2.36], [15.03, 12.58, 13.39], [10.0, 10.44, 10.21], [13.67, 12.15, 9.62], [7.26, 2.3, 10.36], [1.03, 0.88, 3.4], [6.78, 11.95, 5.92], [5.67, 4.73, 5.15], [7.35, 7.96, 11.81], [10.52, 11.47, 6.85], [4.01, 11.62, 13.25], [7.07, 5.23, 8.59], [5.8, 11.21, 9.75], [6.43, 5.42, 0.26], [8.71, 0.55, 13.15], [13.26, 8.49, 9.04], [10.93, 9.32, 4.04], [2.8, 11.58, 6.8], [8.12, 8.57, 7.48], [9.54, 2.76, 0.75], [11.64, 15.01, 7.54], [4.27, 14.45, 4.25], [9.22, 4.63, 12.81], [13.48, 15.14, 1.1], [12.8, 5.41, 14.89], [6.31, 9.27, 0.11], [1.44, 3.03, 12.83], [11.5, 13.61, 12.22], [14.53, 0.52, 10.62], [12.59, 2.01, 13.67], [3.25, 2.21, 6.43], [8.46, 11.41, 2.43], [1.33, 6.09, 0.06], [4.8, 4.83, 11.91], [9.9, 14.43, 0.97], [13.27, 4.72, 10.77], [2.31, 15.06, 15.03], [5.43, 2.06, 14.27], [1.37, 9.05, 3.86]], "P": [[11.3, 0.71, 2.99], [2.15, 0.71, 8.9], [5.41, 2.68, 8.25], [2.28, 6.49, 7.71], [6.75, 13.51, 3.33]], "Zr": [[3.85, 1.89, 10.41], [3.74, 4.66, 8.72], [9.11, 5.41, 5.62], [10.38, 3.83, 7.58], [13.15, 1.25, 4.83], [11.43, 6.87, 6.68], [0.35, 3.36, 5.68], [13.3, 2.77, 7.91], [10.14, 2.68, 4.47], [13.82, 7.61, 5.09], [15.15, 3.05, 1.14], [12.67, 4.33, 5.35], [14.58, 5.39, 3.0], [1.87, 5.87, 5.17], [1.04, 3.05, 8.98], [8.47, 4.78, 2.96], [14.69, 5.68, 7.64], [12.33, 3.19, 2.36], [11.24, 6.02, 3.5], [0.91, 8.46, 7.04]]}}, "density": {"method": "The volume that VASP's r²SCAN gave after the learned potential's quench.", "known_error": "Against 31 measured amorphous metals it was 3% high on average, and its root-mean-square error in a change was 9%.", "g_per_cm3": 2.26}, "resistivity": {"method": "Calculated by the Kubo–Greenwood formula, in r²SCAN without spin, by our plane-wave PAW DFT code, at 500 eV on a shifted 3×3×3 mesh. The formula's delta function is broadened to a half-width of 0.1 eV at 1/e of its height. The conductivity is averaged over the axes. The structure is VASP's relaxed one, with no thermal motion, so the temperature enters only by the Fermi function. Spin–orbit coupling, localisation beyond the cell, and a real sample's impurities, voids and surfaces are left out.", "known_error": "It narrowly missed our bar on 93 measured amorphous metals with under 40% of Mn, Fe and Co. It was about 10% low on average, and the root-mean-square error of the logarithm was 26% (32% among films), against 53% for one constant. By a split made afterwards, the 71 that are based on transition metals give 21% against 28%, with 83% of clearly different pairs in the right order, where our bar is 85%. All ten that measure over 300 µΩ cm came out at 0.4 to 0.7 of that. Only one of the 93 held nitrogen, and none was a boride or phosphide of an early transition metal.", "at_300_k_microohm_cm": 145.0, "at_other_broadenings_microohm_cm": {"0.05 eV": 147.0, "0.2 eV": 148.0, "0.4 eV": 177.0}, "notes_on_the_results": {"cautions": ["Among the checked alloys that were calculated at 100 to 200 µΩ cm, one constant did as well as this method (22%), so a small difference from another such alloy may not be real."]}}, "density_of_states": {"method": "Our sums over the same levels, in r²SCAN without spin, by our plane-wave PAW DFT code, each broadened by exp(−x²/s²) with s = 0.15 eV, and counting both spins.", "known_error": "It wasn't checked against measurements. A measured Sommerfeld coefficient is larger than the bare one, by the electrons' coupling to vibrations and spins.", "at_the_fermi_level_per_ev_and_atom": 1.0}, "notes_on_the_results": {"caution": ["Some or all of this alloy's cells have partly unmixed, into domains about as wide as a cell. So the values can depend on the cell's size, and needn't be a uniform glass's."]}, "run_times": ["r²SCAN ground state and Kubo–Greenwood sums in our DFT code (100 atoms): 696 s on 16 vCPUs (AMD EPYC)."]}